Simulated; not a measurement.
{"formula": "La2Mg4CoIr", "space_group": "Amm2", "property": "orbital make-up of the electronic states", "method": {"name": "r²SCAN, with Löwdin's projections of the states", "program": "our DFT code", "known_error": "In our tests on 61 crystals, our DFT code and VASP agreed within 0.05 eV on a centre and 1 point on a share nine times in ten, but another choice of orbitals often changes a share by 10 to 60% of itself, and typically moves a centre by 0.1 eV, or by 0.3 for an early metal's d and 0.7 for a metal's p."}, "notes": ["Our DFT code projects the states on free atoms' orbitals, made orthogonal by Löwdin's method, and our own script averages over energy, so counts and shares are approximate.", "A shell's centre is the mean energy of the middle 80% of its filled states, over all its element's atoms, and its marks are the means around their 10% and 90% points. Its count includes its share of the bonds, so a formally empty shell has one too.", "Energies are from the Fermi level, and states are counted down to −12 eV, or −17 for La 5d. A shell may have gaps between its marks, so its centre is a mean and needn't be a level. Weight in a distant band can pull a mark far out, and the centre too.", "Densities of states are of both spins, and are converged to about 5%, except beside narrow peaks and in dips. Those at the Fermi level are averaged over about 0.1 eV, so beside a steep edge they take in its tail.", "The rest of the states lies in shells that aren't named, such as most elements' outer s, or in no orbital, as between the atoms. Most metals' empty p shells aren't projected on, so their neighbours' counts and shares take in part of that weight.", "The d shell of La is wide enough to take in part of the neighbours' states, so its weight in the filled states and at the Fermi level can be too high.", "The f shell of La is empty in the free atom, so its count is mixed in from other states, and its weight in the filled states and at the Fermi level depends much on the projection.", "These states are calculated without spin–orbit coupling, which would split Ir 5d.", "The remaining notes are on the crystal's structure and ground state.", "r²SCAN puts the magnetic metals Cr, Fe and Co too low in energy beside many of their compounds, so one that has been made can seem unstable, most of all where that element is among its competing phases.", "r²SCAN can give a metal moments that are too large, or that the real one lacks, and can choose the wrong order."], "caution": "The crystal's structure or ground state is in some doubt; see the notes after the results.", "values": {"filled_shells": {"La 5d": {"electrons_per_atom": 2.8, "centre_eV": -1.93, "lower_mark_eV": -3.9, "upper_mark_eV": -0.3}, "La 4f": {"electrons_per_atom": 0.2, "centre_eV": -1.42, "lower_mark_eV": -2.9, "upper_mark_eV": -0.2}, "Co 3d": {"electrons_per_atom": 7.9, "centre_eV": -2.14, "lower_mark_eV": -3.3, "upper_mark_eV": -1.0}, "Ir 5d": {"electrons_per_atom": 8.4, "centre_eV": -2.39, "lower_mark_eV": -3.3, "upper_mark_eV": -1.4}}, "states_at_the_fermi_level_per_eV_per_atom": 0.53, "mean_states_per_eV_per_atom_in_ranges_from_the_fermi_level": {"−1.5 to 0 eV": 0.68, "−0.3 to 0 eV": 0.57, "0 to 0.3 eV": 0.53, "0 to 1.5 eV": 0.67}, "shares_at_the_fermi_level_percent": {"La 5d": 38, "Co 3d": 13, "Ir 5d": 8, "La 4f": 5, "the rest": 36}, "states_at_the_fermi_level_per_eV_per_atom_of_its_element": {"La 5d": 0.82, "La 4f": 0.1, "Co 3d": 0.54, "Ir 5d": 0.34}}, "structure": {"cell": {"a": 8.594, "b": 4.158, "c": 10.333}, "sites": [["La", "2a", 0, 0, 0], ["La", "2b", 0.5, 0, 0.1219], ["Mg", "4c", 0.1978, 0, 0.7161], ["Mg", "4c", 0.3075, 0, 0.4012], ["Co", "2a", 0, 0, 0.2847], ["Ir", "2b", 0.5, 0, 0.8302]], "relaxed_in": "r²SCAN", "starting_structure": "a calculated one from the Open Quantum Materials Database"}, "ground_state": {"method": "r²SCAN", "program": "our DFT code", "energy_above_hull_meV_per_atom": 67, "magnetic_order": "antiferromagnetic", "kind_of_order_is_decided_in_this_method": false}, "notes_on_the_results": {"notes": ["Within 1.5 eV of the Fermi level the density of states, per eV and atom and averaged over about 0.1 eV, is highest (1.16) at the lower end of that range. Within 1.5 eV of the Fermi level it is lowest (0.45) at +1.40 eV.", "The remaining notes are on the crystal's structure and ground state.", "The magnetic order is undecided, since the lowest states are too close to rank with confidence."]}, "run_times": {"this_property": ["Our DFT code, r²SCAN single point with density of states (16 atoms, 243 k-points, 1,156-point k-mesh for the density of states, spin-polarised): 3.1 min on 16 vCPUs (AMD EPYC)."]}}